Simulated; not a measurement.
{"material": "GaN with Be on 12.5% of the cation sites and Hf on 12.5% of the cation sites, stress-free", "series": ["GaN with 6 X on cation sites and 6 Hf on cation sites, in a cell of 48 formula units, stress-free: the element X changes", "GaN with 6 Be on cation sites and 6 X on cation sites, in a cell of 48 formula units, stress-free: the element X changes", "GaN with n Be on cation sites and n Hf on cation sites, in a cell of 48 formula units, stress-free: the number n changes"], "method": "Plane-wave PAW DFT in our DFT code, with static nuclei, in a neutral periodic cell of 48 formula units, Ga36Be6Hf6N48. Structures were searched with the learned potential PET-MAD, which also proposed the steps, and relaxed on r²SCAN+rVV10's forces at the k-point (¼, ¼, ¼). Values in r²SCAN, PBEsol and LDA are each relaxed again in that functional, on its own lattice, and HSE06's are single points on the r²SCAN+rVV10 structures. Energies, gaps and charges are taken on four k-points that include Γ, after a search for lower electronic states, which also tries spin in the main method, and in the others if the gap is narrow. A gap is between the last filled and the first empty level there, a defect's included. The smooth cutoff is centred at 570 eV, or 510 eV in HSE06. The cell's size and c/a are free, and it keeps its hexagonal shape. The cations are in one fixed quasi-random arrangement. VASP 6.6.1 repeated the r²SCAN+rVV10 points at (¼, ¼, ¼) and 600 eV. Coordinations are Hoppe's effective ones, with their weighted bond lengths. The dopants' and vacancies' sites aren't searched again in the reversed state, so it can differ in energy. Uniform reversal is a climbing elastic band on which the columns of atoms along c are held in step. The atoms are otherwise free. A barrier is its top over the starting state. That top wasn't tested for a second unstable direction, so a lower way may lie beside it. The polarisation is half the charge that a reversal moves along c, by Berry phases. Those phases, and the images' and the reversed state's energies, are at (¼, ¼, ¼). The steepest slope is the field along c at which the band's own path would run downhill throughout. Nothing is relaxed in a field, so it only estimates the intrinsic coercive field. Real films switch by nuclei and moving walls, at lower fields. The free path holds no atoms, and its barrier depends on the cell's size. It was searched with PET-MAD, on which its way between the saddles rests. The other methods have only the saddle that is highest in the main one.", "known_errors": ["The checks against measurements give mean differences, for r²SCAN+rVV10 unless another method is named. Our marks were set beforehand. A value's is in brackets, and changes between compositions or stresses have to be within 50% of their size, with 80% going the right way.", "The polarisation, against the remanent one of AlScN, AlBN, AlYN, AlGdN, GaScN and ZnMgO films: 7% off on 15 values (mark 10%); the changes are 37% off; 6 of 6 go the right way. This met our marks.", "The steepest slope of a uniform reversal's energy against its polarisation, in stress-free cells, against alloy films' coercive fields: 4.0 times as large on 9 values (mark 50%). This missed our marks. In clamped AlScN it's 6 times. Films switch by nuclei and moving walls.", "That slope's relative changes, against those of coercive fields: the changes are 39% off; 12 of 14 go the right way. This met our marks.", "Barriers have no measured values. Other dopants weren't checked, nor the effects of vacancies.", "VASP's r²SCAN+rVV10 differs by 1% on 6 barriers (of 228 meV per formula unit on average).", "In undoped crystals, on 24 barriers (of 409 meV per formula unit on average), the differences from the RPA are 3% for r²SCAN+rVV10, 4% for r²SCAN, 8% for PBEsol, 4% for LDA and 2% for HSE06.", "The free path is searched twice, the second time harder, and the lower sound one is kept. ", "Our DFT code warns that the Berry phases' mesh is coarse, but 2×2×4 k-points changed 7 polarisations by 0.2% at most.", "Another quasi-random arrangement of the dopants changed 12 uniform barriers by 4% on average, and 19 meV per formula unit at most."], "starting_state": {"r²SCAN+rVV10": {"a_A": 3.196, "c_A": 5.102, "c_over_a": 1.597, "mean_u": 0.3818, "least_and_most_buckling_of_a_column_A": [0.5, 0.77], "volume_per_cation_site_A3": 22.56, "by_element": {"Ga": {"coordination": 4.0, "bond_A": 1.948, "bader_charge_e": 1.65}, "Hf": {"coordination": 4.0, "bond_A": 2.034, "bader_charge_e": 2.33}, "Be": {"coordination": 3.9, "bond_A": 1.823, "bader_charge_e": 1.73}, "N": {"coordination": 3.9, "bond_A": 1.94, "bader_charge_e": -1.75}}}, "gap_eV": {"r²SCAN+rVV10": 2.37, "HSE06": 3.17}}, "uniform_reversal": {"by the layered hexagonal structure": {"motion": "Each buckled layer flattens, and buckles the other way.", "barrier_meV_per_formula_unit": {"r²SCAN+rVV10": 327.5, "r²SCAN": 329.9, "PBEsol": 309.2, "LDA": 321.8, "HSE06": 324.1, "r²SCAN+rVV10 in VASP": 326.5}, "polarisation_uC_per_cm2": {"r²SCAN+rVV10": 127.1, "r²SCAN": 126.7, "PBEsol": 126.9, "LDA": 129.2}, "steepest_slope_as_a_field_there_and_back_MV_per_cm": {"r²SCAN+rVV10": [27.4, 26.9], "r²SCAN": [27.3, 27.1], "PBEsol": [25.8, 25.7], "LDA": [27.2, 27.1]}, "reversed_state's_energy_meV_per_formula_unit": {"r²SCAN+rVV10": -1.0, "r²SCAN": -1.0, "PBEsol": -1.1, "LDA": -1.3}, "r²SCAN+rVV10": {"anions'_mean_travel_against_the_cations_A": 1.206, "effective_charge_of_an_anion_over_that_travel_e": -2.97, "images": {"charge_switched_uC_per_cm2": [0.0, 7.6, 20.0, 39.6, 65.1, 94.7, 127.1, 159.9, 190.1, 215.9, 235.5, 247.4, 254.2], "energy_meV_per_formula_unit": [0.0, 14.2, 57.2, 131.2, 222.7, 298.3, 327.6, 297.9, 221.9, 131.3, 58.1, 14.3, -1.0], "largest_force_left_eV_per_A": 0.05}}, "top": {"r²SCAN+rVV10": {"a_A": 3.3, "c_A": 4.74, "c_over_a": 1.436, "mean_u": 0.4998, "least_and_most_buckling_of_a_column_A": [-0.02, 0.05], "volume_per_cation_site_A3": 22.35, "by_element": {"Ga": {"coordination": 3.5, "bond_A": 1.94, "bader_charge_e": 1.68}, "Hf": {"coordination": 4.3, "bond_A": 2.06, "bader_charge_e": 2.36}, "Be": {"coordination": 2.9, "bond_A": 1.762, "bader_charge_e": 1.74}, "N": {"coordination": 3.4, "bond_A": 1.924, "bader_charge_e": -1.78}}}, "gap_eV": {"r²SCAN+rVV10": 1.43, "HSE06": 2.22}}}}, "lowest_free_path_found": {"search": "PET-MAD relaxed 10 paths, towards 1 reversed state. The one that was kept, by its r²SCAN+rVV10 top, began as the route by the layered hexagonal structure, taken by single columns. It has 17 high summits in PET-MAD, of which r²SCAN+rVV10 refined 2.", "barrier_meV_per_formula_unit": {"r²SCAN+rVV10": 90.5, "r²SCAN": 84.7, "PBEsol": 85.0, "LDA": 91.0, "HSE06": 81.2, "r²SCAN+rVV10 in VASP": 91.3}, "r²SCAN+rVV10": {"barrier_eV_per_cell": 4.34, "barrier_over_the_lowest_uniform_one": 0.28, "columns_at_the_top": {"under a fifth of the way": 15, "on their way": 1, "over four fifths of the way": 8}}, "top": {"r²SCAN+rVV10": {"a_A": 3.209, "c_A": 5.174, "c_over_a": 1.613, "mean_u": 0.4597, "least_and_most_buckling_of_a_column_A": [-0.73, 0.81], "volume_per_cation_site_A3": 23.06, "by_element": {"Ga": {"coordination": 3.9, "bond_A": 1.942, "bader_charge_e": 1.66}, "Hf": {"coordination": 4.0, "bond_A": 2.035, "bader_charge_e": 2.34}, "Be": {"coordination": 3.7, "bond_A": 1.808, "bader_charge_e": 1.73}, "N": {"coordination": 3.9, "bond_A": 1.935, "bader_charge_e": -1.75}}}, "gap_eV": {"r²SCAN+rVV10": 2.25, "HSE06": 3.06}}}, "changes": {"from": "GaN, stress-free", "the barrier to uniform reversal by the layered hexagonal structure, in meV per formula unit": {"r²SCAN+rVV10": -162.7, "r²SCAN": -165.5, "PBEsol": -158.9, "LDA": -165.2, "HSE06": -165.6, "methods_agree_on_the_sign": "yes"}, "the barrier on the lowest free path found, in meV per formula unit": {"r²SCAN+rVV10": -35.7, "r²SCAN": -35.3, "PBEsol": -33.5, "LDA": -35.6, "HSE06": -35.2, "methods_agree_on_the_sign": "yes"}, "the polarisation that reverses by the layered hexagonal structure, in μC/cm²": {"r²SCAN+rVV10": -7.1, "r²SCAN": -6.8, "PBEsol": -6.8, "LDA": -7.4, "methods_agree_on_the_sign": "yes"}}, "r²SCAN+rVV10_structure_at_the_top_by_the_layered_hexagonal_structure": {"cell_A": [[9.9, 0.0, 0.0], [0.0, 11.432, 0.0], [0.0, 0.0, 9.48]], "fractional_positions": {"Ga": "0.9983 0.0009 0.9614; 0.1698 0.2439 0.9576; 0.0038 0.1632 0.2196; 0.1692 0.4105 0.2142; 0.0008 0.9969 0.4789; 0.1707 0.2391 0.4852; 0.0048 0.1658 0.7213; 0.1738 0.4116 0.7286; 0.9985 0.4985 0.9574; 0.0040 0.6711 0.2260; 0.1714 0.9271 0.2271; 0.0011 0.4983 0.4837; 0.1706 0.7601 0.4837; 0.0031 0.6661 0.7150; 0.1763 0.9271 0.7125; 0.3304 0.1594 0.2305; 0.4970 0.4056 0.2185; 0.4952 0.2411 0.4789; 0.3387 0.5018 0.9592; 0.5041 0.7599 0.9489; 0.4963 0.9311 0.1958; 0.4932 0.7668 0.4944; 0.4952 0.9294 0.7407; 0.8292 0.2391 0.9582; 0.6656 0.1577 0.2261; 0.6576 0.9952 0.4735; 0.8331 0.2457 0.4825; 0.6589 0.1651 0.7125; 0.8288 0.4145 0.7222; 0.6622 0.5001 0.9541; 0.8286 0.7548 0.9575; 0.8342 0.9225 0.2157; 0.6640 0.4960 0.4884; 0.8341 0.7524 0.4837; 0.6578 0.6640 0.7185; 0.8278 0.9206 0.7239", "Hf": "0.1688 0.7576 0.9508; 0.4973 0.2378 0.9590; 0.3343 0.6704 0.2217; 0.3360 0.4975 0.4925; 0.8357 0.4120 0.2187; 0.6676 0.6717 0.2255", "Be": "0.3188 0.0150 0.9345; 0.3392 0.0048 0.5019; 0.3333 0.1676 0.7126; 0.4986 0.4108 0.7252; 0.3401 0.6642 0.7223; 0.6709 0.9943 0.9639", "N": "0.0024 0.0001 0.2166; 0.1647 0.2490 0.2227; 0.9990 0.1638 0.4780; 0.1607 0.4087 0.4810; 0.9984 0.9980 0.7236; 0.1789 0.2440 0.7197; 0.9996 0.1686 0.9627; 0.1697 0.4175 0.9599; 0.0118 0.5058 0.2186; 0.1607 0.7609 0.2108; 0.0050 0.6674 0.4788; 0.1764 0.9246 0.4864; 0.9983 0.4965 0.7224; 0.1838 0.7412 0.7265; 0.9912 0.6653 0.9626; 0.1737 0.9304 0.9540; 0.3311 0.0000 0.2065; 0.5013 0.2414 0.2114; 0.3340 0.1549 0.4641; 0.5067 0.4068 0.4608; 0.3341 0.0198 0.7297; 0.4891 0.2575 0.7298; 0.3244 0.1558 0.9795; 0.4996 0.4189 0.9817; 0.3329 0.4915 0.2274; 0.5019 0.7667 0.2194; 0.3336 0.6742 0.4548; 0.4821 0.9266 0.4789; 0.3471 0.5063 0.7148; 0.4876 0.7452 0.7236; 0.3441 0.6664 0.9879; 0.5130 0.9258 0.9579; 0.6660 0.9958 0.2420; 0.8332 0.2378 0.2206; 0.6657 0.1675 0.4752; 0.8337 0.4168 0.4626; 0.6649 0.0000 0.6970; 0.8318 0.2499 0.7198; 0.6736 0.1438 0.9646; 0.8297 0.4124 0.9783; 0.6580 0.4949 0.2222; 0.8440 0.7556 0.2224; 0.6613 0.6671 0.4662; 0.8347 0.9152 0.4715; 0.6557 0.4929 0.7205; 0.8290 0.7471 0.7185; 0.6657 0.6662 0.9775; 0.8242 0.9206 0.9681"}}, "run_times": ["one route's r²SCAN+rVV10 relaxations and elastic bands in our DFT code, with starts and steps from PET-MAD (96 atoms): 1,228 s on 8 vCPUs (AMD EPYC 9755).", "a search for paths with PET-MAD, and its r²SCAN+rVV10 saddles in our DFT code, 2 runs (96 atoms): 2,772 to 7,004 s each on 16 vCPUs (AMD EPYC 9755, Intel Xeon 6975P-C).", "r²SCAN+rVV10 single points in our DFT code, with a search for lower electronic states and Bader charges (96 atoms): 1,191 s on 8 vCPUs (Intel Xeon 6975P-C).", "the phases, bands and saddle relaxed again in r²SCAN, in our DFT code, with steps from PET-MAD (96 atoms): 1,700 s on 8 vCPUs (AMD EPYC 9755).", "r²SCAN single points in our DFT code, with a search for lower electronic states (96 atoms): 638 s on 8 vCPUs (AMD EPYC 9755).", "the phases, bands and saddle relaxed again in PBEsol, in our DFT code, with steps from PET-MAD (96 atoms): 536 s on 8 vCPUs (AMD EPYC 9755).", "PBEsol single points in our DFT code, with a search for lower electronic states (96 atoms): 134 s on 8 vCPUs (AMD EPYC 9755).", "the phases, bands and saddle relaxed again in LDA, in our DFT code, with steps from PET-MAD (96 atoms): 605 s on 8 vCPUs (AMD EPYC 9755).", "LDA single points in our DFT code, with a search for lower electronic states (96 atoms): 95 s on 8 vCPUs (AMD EPYC 9755).", "HSE06 single points in our DFT code, with a search for lower electronic states (96 atoms): 46 s on one H100.", "r²SCAN+rVV10 single points in our DFT code, with a search for lower electronic states and Berry phases (96 atoms): 683 s on 8 vCPUs (AMD EPYC 9755).", "r²SCAN single points in our DFT code, with a search for lower electronic states and Berry phases (96 atoms): 775 s on 8 vCPUs (AMD EPYC 9755).", "PBEsol single points in our DFT code, with a search for lower electronic states and Berry phases (96 atoms): 162 s on 8 vCPUs (AMD EPYC 9755).", "LDA single points in our DFT code, with a search for lower electronic states and Berry phases (96 atoms): 147 s on 8 vCPUs (AMD EPYC 9755)."]}